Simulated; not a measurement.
{"material": "Hf0.5Zr0.5O2 with Gd on 6.25% of the cation sites and compensating vacancies on 1.56% of the O sites, as a (001) film at +2% biaxial strain", "series": ["Hf0.5Zr0.5O2 with 2 X on cation sites and 1 anion vacancy, in a cell of 32 formula units, as a (001) film at +2% strain: the element X changes", "Hf0.5Zr0.5O2 with 2 Gd on cation sites and 1 anion vacancy, in a cell of 32 formula units, as a (001) film: the strain changes", "Fluorite oxides with 2 Gd on cation sites and 1 anion vacancy, in a cell of 32 formula units, as a (001) film at +2% strain: the host changes", "Hf0.5Zr0.5O2 with 2n Gd on cation sites and n anion vacancies, in a cell of 32 formula units, as a (001) film at +2% strain: the number n changes"], "method": "Plane-wave PAW DFT in our DFT code, with static nuclei, in a neutral periodic cell of 32 formula units, Hf15Zr15Gd2O63. Structures were searched with the learned potential PET-MAD, which also proposed the steps, and relaxed on r²SCAN+rVV10's forces at the k-point (¼, ¼, ¼). Values in r²SCAN, PBEsol and LDA are each relaxed again in that functional, on its own lattice, and HSE06's are single points on the r²SCAN+rVV10 structures. Energies, gaps and charges are taken on four k-points that include Γ, after a search for lower electronic states, which also tries spin in the main method, and in the others if the gap is narrow. A gap is between the last filled and the first empty level there, a defect's included. The smooth cutoff is centred at 570 eV, or 510 eV in HSE06. The film is a bulk cell with no surfaces, whose plane is held at this strain from the same composition's stress-free polar phase (positive is tensile). It can stretch and shear out of that plane. The polar phase's long axis is a, its polar and spacer layers alternate along b, and its polar axis is c. Space groups are those of the pure oxides. The starting state was tested for a plateau by relaxing its atoms further, towards 0.001 eV/Å, and then its cell if they moved, and any fall of over 0.5 meV per formula unit was kept. The reversed states and any minimum on a route weren't tested so. The cations are in one fixed quasi-random arrangement. The 4f shell of Gd is held in the core. Coordinations are Hoppe's effective ones, with their weighted bond lengths. The dopants' and vacancies' sites aren't searched again in the reversed state, so it can differ in energy. Uniform reversal is a climbing elastic band on which the rows of anions along c are held in step, as is the ions' net shift along a and b. The atoms are otherwise free. A barrier is its top over the starting state. That top wasn't tested for a second unstable direction, so a lower way may lie beside it. The polarisation is half the charge that a reversal moves along c, by Berry phases. Those phases, and the images' and the reversed state's energies, are at (¼, ¼, ¼). The steepest slope is the field along c at which the band's own path would run downhill throughout. Nothing is relaxed in a field, so it only estimates the intrinsic coercive field. Real films switch by nuclei and moving walls, at lower fields. The free path holds no atoms, and its barrier depends on the cell's size. It was searched with PET-MAD, on which its way between the saddles rests. The other methods have only the saddle that is highest in the main one.", "known_errors": ["The checks against measurements give mean differences, for r²SCAN+rVV10 unless another method is named. Our marks were set beforehand. A value's is in brackets, and changes between compositions or stresses have to be within 50% of their size, with 80% going the right way.", "The polarisation by the tetragonal route, against spontaneous ones inferred from Y-doped HfO2 films: 12% off on 3 values (mark 20%). This met our marks.", "That polarisation, against √3 times the remanent one of (111) HfO2 films with Ce, Y or Zr: 2.1 times as large on 5 values (mark 20%); the changes are 46% off; 2 of 2 go the right way. This missed our marks. A remanent value counts only the part of a film that is polar and switches.", "The steepest slope of a uniform reversal's energy against its polarisation, on the route where it's least, against the coercive fields along c of (111) HfO2 films with Ce, Y or Zr: 7.7 times as large on 5 values (mark 50%). This missed our marks. Films switch by nuclei and moving walls.", "Barriers have no measured values. Other dopants weren't checked, nor the effects of vacancies or strain.", "VASP's r²SCAN+rVV10 differs by 4% on 22 barriers (of 74 meV per formula unit on average).", "In undoped crystals, on 24 barriers (of 106 meV per formula unit on average), the differences from the RPA are 5% for r²SCAN+rVV10, 7% for r²SCAN, 5% for PBEsol, 9% for LDA and 12% for HSE06.", "The free path is searched twice, the second time harder, and the lower sound one is kept. ", "Our DFT code warns that the Berry phases' mesh is coarse, but 2×2×4 k-points changed 15 polarisations by 0.3% at most.", "Another quasi-random arrangement of the dopants changed 48 uniform barriers by 11% on average, and 37 meV per formula unit at most."], "doubts": ["Some of these results are doubtful; see the notes after them."], "starting_state": {"r²SCAN+rVV10": {"a_b_c_A": [5.374, 5.159, 5.036], "angles_deg": [89.7, 90.1, 90.0], "volume_per_cation_site_A3": 34.9, "by_element": {"Gd": {"coordination": 6.4, "bond_A": 2.311, "bader_charge_e": 2.2}, "Hf": {"coordination": 6.6, "bond_A": 2.142, "bader_charge_e": 2.73}, "Zr": {"coordination": 6.4, "bond_A": 2.151, "bader_charge_e": 2.69}, "O": {"coordination": 3.3, "bond_A": 2.152, "bader_charge_e": -1.36}}, "mean_anion_shifts_from_fluorite_A": {"tetragonal_along_a": 0.37, "polar_along_c": 0.252, "antipolar_along_c": 0.257}, "mean_stress_in_the_plane_GPa": 7.9}, "gap_eV": {"r²SCAN+rVV10": 3.75, "HSE06": 4.85}}, "uniform_reversal": {"by the tetragonal structure": {"motion": "The threefold oxygens go back through their fluorite sites, and the same layers end polar.", "barrier_meV_per_formula_unit": {"r²SCAN+rVV10": 46.5, "r²SCAN": 37.8, "LDA": 46.5, "HSE06": 40.6}, "polarisation_uC_per_cm2": {"r²SCAN+rVV10": 41.6, "r²SCAN": 38.6, "PBEsol": 42.4, "LDA": 45.7}, "reversed_state's_energy_meV_per_formula_unit": {"r²SCAN+rVV10": 19.3, "r²SCAN": 18.7, "PBEsol": 17.4, "LDA": 17.4}, "no_field": "In r²SCAN+rVV10, r²SCAN, PBEsol and LDA the band takes another way, or is too irregular for one.", "r²SCAN+rVV10": {"tetragonal_minimum": "none, so the band may pass by other structures", "note": "A structure on the way lies below both polar states, so they're only metastable against it.", "anions'_mean_travel_against_the_cations_A": 0.491, "effective_charge_of_an_anion_over_that_travel_e": -1.87, "images": {"charge_switched_uC_per_cm2": [0.0, 4.8, 9.8, 15.1, 21.0, 26.8, 32.4, 37.4, 45.1, 43.1, 42.4, 42.1, 42.2, 42.7, 43.5, 44.3, 45.4, 45.5, 45.2, 49.9, 55.0, 60.6, 66.0, 71.2, 75.6, 79.6, 83.1], "energy_meV_per_formula_unit": [0.0, 4.5, 13.0, 18.7, 17.9, 9.8, -2.6, -17.2, -29.2, -10.0, 6.3, 21.2, 33.1, 40.2, 45.0, 46.2, 39.9, 26.3, 11.4, 9.5, 21.9, 29.2, 33.0, 32.4, 29.1, 23.3, 19.3], "largest_force_left_eV_per_A": 0.08}}, "top": {"r²SCAN+rVV10": {"a_b_c_A": [5.374, 5.159, 5.068], "angles_deg": [90.8, 94.0, 90.0], "volume_per_cation_site_A3": 35.04, "by_element": {"Gd": {"coordination": 6.7, "bond_A": 2.309, "bader_charge_e": 2.21}, "Hf": {"coordination": 5.8, "bond_A": 2.112, "bader_charge_e": 2.72}, "Zr": {"coordination": 5.9, "bond_A": 2.13, "bader_charge_e": 2.68}, "O": {"coordination": 3.0, "bond_A": 2.129, "bader_charge_e": -1.36}}, "mean_anion_shifts_from_fluorite_A": {"tetragonal_along_a": 0.335, "polar_along_c": -0.011, "antipolar_along_c": -0.039}, "mean_stress_in_the_plane_GPa": 5.4}, "gap_eV": {"r²SCAN+rVV10": 4.16, "HSE06": 5.26}}}, "with the layers changing roles": {"motion": "The spacer layers turn polar as the polar ones turn into spacers. Halfway is the Pbcn structure, or the tetragonal one where the antipolar shift vanishes.", "barrier_meV_per_formula_unit": {"r²SCAN+rVV10": 19.7, "LDA": 26.3}, "HSE06_along_the_band": {"about": "The r²SCAN+rVV10 top is image 5, where the start is 0. HSE06 was run on each inner image whose r²SCAN+rVV10 energy over the start is positive and exceeds 80% of HSE06's at that top, and its highest counts as its top. Its own path wasn't relaxed.", "energy_by_image_meV_per_formula_unit": {"2": 2.6, "3": 5.3, "4": 7.0, "5": 6.6, "6": 4.1, "7": -1.9, "8": -10.3, "21": -9.7, "22": -5.7, "23": -1.2, "24": 3.1, "25": 6.2, "26": 7.5, "27": 7.9, "the band's end": 9.1}}, "polarisation_uC_per_cm2": {"r²SCAN+rVV10": 40.9, "PBEsol": 41.3, "LDA": 45.2}, "steepest_slope_as_a_field_there_and_back_MV_per_cm": {"r²SCAN+rVV10": [19.2, 19.6], "LDA": [23.0, 24.3]}, "reversed_state's_energy_meV_per_formula_unit": {"r²SCAN+rVV10": 10.8, "PBEsol": 10.6, "LDA": 13.0}, "no_field": "In PBEsol the band takes another way, or is too irregular for one.", "antipolar_shift_near_halfway_A": {"r²SCAN+rVV10": 0.25, "PBEsol": 0.27, "LDA": 0.25}, "r²SCAN+rVV10": {"note": "A structure on the way lies below both polar states, so they're only metastable against it.", "anions'_mean_travel_against_the_cations_A": 0.484, "effective_charge_of_an_anion_over_that_travel_e": -1.87, "images": {"charge_switched_uC_per_cm2": [0.0, 2.7, 5.9, 9.0, 12.4, 16.8, 20.0, 24.1, 28.0, 31.9, 35.5, 38.4, 40.8, 43.2, 45.0, 46.7, 49.4, 52.1, 55.4, 58.5, 61.6, 64.7, 67.5, 70.1, 72.7, 74.8, 77.0, 79.4, 81.9], "energy_meV_per_formula_unit": [0.0, 2.4, 7.6, 12.9, 17.2, 19.8, 19.0, 14.8, 8.0, -0.7, -10.9, -21.4, -31.2, -41.1, -45.8, -36.5, -27.4, -18.0, -9.7, -2.6, 2.7, 5.7, 7.8, 10.5, 12.9, 14.2, 13.4, 11.8, 10.8], "largest_force_left_eV_per_A": 0.08}}, "top": {"r²SCAN+rVV10": {"a_b_c_A": [5.374, 5.159, 5.084], "angles_deg": [89.7, 93.2, 90.0], "volume_per_cation_site_A3": 35.19, "by_element": {"Gd": {"coordination": 6.5, "bond_A": 2.314, "bader_charge_e": 2.21}, "Hf": {"coordination": 6.3, "bond_A": 2.123, "bader_charge_e": 2.73}, "Zr": {"coordination": 6.0, "bond_A": 2.125, "bader_charge_e": 2.69}, "O": {"coordination": 3.1, "bond_A": 2.133, "bader_charge_e": -1.36}}, "mean_anion_shifts_from_fluorite_A": {"tetragonal_along_a": 0.381, "polar_along_c": 0.153, "antipolar_along_c": 0.228}, "mean_stress_in_the_plane_GPa": 4.4}, "gap_eV": {"r²SCAN+rVV10": 3.76, "HSE06": 4.87}}}, "across the cation planes": {"motion": "The threefold oxygens go on through a plane of cations, by the Pbcm structure. That moves charge the opposite way to the other two routes.", "barrier_meV_per_formula_unit": {"r²SCAN+rVV10": 149.4, "r²SCAN": 166.9, "PBEsol": 151.0, "LDA": 140.3, "HSE06": 185.7}, "polarisation_uC_per_cm2": {"r²SCAN+rVV10": 68.8, "r²SCAN": 71.2, "PBEsol": 68.6, "LDA": 67.0}, "steepest_slope_as_a_field_there_and_back_MV_per_cm": {"r²SCAN+rVV10": [16.1, 15.4], "r²SCAN": [17.0, 16.6], "PBEsol": [16.2, 15.7], "LDA": [16.2, 15.3]}, "reversed_state's_energy_meV_per_formula_unit": {"r²SCAN+rVV10": 5.2, "r²SCAN": 5.4, "PBEsol": 4.7, "LDA": 4.2}, "r²SCAN+rVV10": {"anions'_mean_travel_against_the_cations_A": 0.732, "effective_charge_of_an_anion_over_that_travel_e": -2.08, "images": {"charge_switched_uC_per_cm2": [0.0, 8.1, 18.6, 32.2, 49.6, 68.9, 88.0, 105.3, 119.2, 129.6, 137.6], "energy_meV_per_formula_unit": [0.0, 8.8, 42.5, 86.5, 130.1, 149.3, 131.3, 88.2, 42.4, 13.5, 5.2], "largest_force_left_eV_per_A": 0.06}}, "top": {"r²SCAN+rVV10": {"a_b_c_A": [5.374, 5.159, 4.882], "angles_deg": [90.5, 89.9, 90.0], "volume_per_cation_site_A3": 33.84, "by_element": {"Gd": {"coordination": 6.6, "bond_A": 2.337, "bader_charge_e": 2.2}, "Hf": {"coordination": 6.4, "bond_A": 2.14, "bader_charge_e": 2.72}, "Zr": {"coordination": 6.3, "bond_A": 2.155, "bader_charge_e": 2.67}, "O": {"coordination": 3.1, "bond_A": 2.144, "bader_charge_e": -1.35}}, "mean_anion_shifts_from_fluorite_A": {"tetragonal_along_a": 0.356, "polar_along_c": 0.601, "antipolar_along_c": 0.6}, "mean_stress_in_the_plane_GPa": 8.9}, "gap_eV": {"r²SCAN+rVV10": 3.6, "HSE06": 4.71}}}}, "easiest_uniform_route": {"r²SCAN+rVV10": "with the layers changing roles", "LDA": "with the layers changing roles"}, "lowest_free_path_found": {"search": "PET-MAD relaxed 14 paths, towards 3 reversed states. The one that was kept, by its r²SCAN+rVV10 top, began as the route with the layers changing roles, taken as a moving front. It has 2 high summits in PET-MAD, of which r²SCAN+rVV10 refined 2.", "barrier_meV_per_formula_unit": {"r²SCAN+rVV10": 13.1, "r²SCAN": 8.5, "PBEsol": 10.8, "LDA": 16.1}, "note": "Its rows of oxygen are in step at its top, as at a saddle of uniform reversal, though a single atom can lead the motion there. That top is lower than the bands above found.", "PET-MAD": {"deepest_well_on_the_way_under_both_polar_states_meV_per_formula_unit": 59}, "r²SCAN+rVV10": {"barrier_eV_per_cell": 0.42, "rows_of_oxygen_at_the_top": {"under a fifth of the way": 0, "on their way": 0, "over four fifths of the way": 16}}, "top": {"r²SCAN+rVV10": {"a_b_c_A": [5.374, 5.159, 5.059], "angles_deg": [89.7, 92.3, 90.0], "volume_per_cation_site_A3": 35.04, "by_element": {"Gd": {"coordination": 6.4, "bond_A": 2.302, "bader_charge_e": 2.2}, "Hf": {"coordination": 6.3, "bond_A": 2.125, "bader_charge_e": 2.73}, "Zr": {"coordination": 6.4, "bond_A": 2.141, "bader_charge_e": 2.69}, "O": {"coordination": 3.2, "bond_A": 2.141, "bader_charge_e": -1.36}}, "mean_anion_shifts_from_fluorite_A": {"tetragonal_along_a": 0.381, "polar_along_c": -0.199, "antipolar_along_c": 0.261}, "mean_stress_in_the_plane_GPa": 5.5}, "gap_eV": {"r²SCAN+rVV10": 3.83, "HSE06": 4.95}}}, "changes": {"from": "Hf0.5Zr0.5O2 with Gd on 6.25% of the cation sites and compensating vacancies on 1.56% of the O sites, as a (001) film at 0% biaxial strain", "the barrier to uniform reversal by the tetragonal structure, in meV per formula unit": {"r²SCAN+rVV10": -3.5, "r²SCAN": -14.9, "LDA": 4.7, "HSE06": -7.4, "methods_agree_on_the_sign": "no among these, but there is no value in PBEsol"}, "the barrier to uniform reversal with the layers changing roles, in meV per formula unit": "Not compared, as the two cases' bands pass by different structures halfway.", "the barrier to uniform reversal across the cation planes, in meV per formula unit": {"r²SCAN+rVV10": 4.1, "r²SCAN": 10.0, "PBEsol": 3.4, "LDA": -5.0, "HSE06": 11.2, "methods_agree_on_the_sign": "no"}, "the barrier on the lowest free path found, in meV per formula unit": {"r²SCAN+rVV10": -20.6, "r²SCAN": -24.7, "PBEsol": -20.2, "LDA": -17.5, "methods_agree_on_the_sign": "yes", "note": "The other case's record lists a doubt on this. The two paths lead to different reversed states, by different routes, which the methods can rank differently. The two paths differ in kind, as only one has its rows in step at its top."}, "the polarisation that reverses by the tetragonal structure, in μC/cm²": {"r²SCAN+rVV10": -6.9, "r²SCAN": -8.1, "PBEsol": -6.6, "LDA": -5.1, "methods_agree_on_the_sign": "yes"}, "the polarisation that reverses across the cation planes, in μC/cm²": {"r²SCAN+rVV10": 2.6, "r²SCAN": 3.6, "PBEsol": 2.3, "LDA": 0.7, "methods_agree_on_the_sign": "yes"}}, "r²SCAN+rVV10_structure_at_the_top_with_the_layers_changing_roles": {"cell_A": [[10.748, 0.0, 0.0], [0.0, 10.318, 0.0], [-0.568, 0.053, 10.153]], "fractional_positions": {"Gd": "0.0055 0.0089 0.0069; 0.2392 0.5035 0.2627", "Hf": "0.0226 0.0107 0.5016; 0.9772 0.2583 0.7652; 0.0203 0.5099 0.5030; 0.9856 0.7457 0.2556; 0.2723 0.2371 0.5035; 0.2713 0.7398 0.5031; 0.5047 0.2458 0.2670; 0.4829 0.2629 0.7682; 0.5103 0.5161 0.0017; 0.5181 0.5159 0.4970; 0.4847 0.7545 0.2582; 0.7341 0.9880 0.7691; 0.7582 0.2413 0.0028; 0.7742 0.2349 0.5051; 0.7610 0.7358 0.0010", "Zr": "0.9836 0.2525 0.2615; 0.0086 0.5138 0.0024; 0.9811 0.7525 0.7583; 0.2352 0.9997 0.2652; 0.2333 0.9881 0.7613; 0.2529 0.2303 0.9862; 0.2328 0.4984 0.7604; 0.2587 0.7385 0.0034; 0.5087 0.0159 0.0050; 0.5253 0.0119 0.5060; 0.4820 0.7539 0.7620; 0.7413 0.0028 0.2546; 0.7324 0.5029 0.2582; 0.7306 0.4974 0.7569; 0.7717 0.7408 0.4981", "O": "0.1571 0.1403 0.1310; 0.1134 0.1406 0.3775; 0.1759 0.1135 0.6169; 0.1116 0.1443 0.8669; 0.0673 0.3960 0.1650; 0.1653 0.3912 0.4337; 0.0645 0.4035 0.6767; 0.1662 0.4001 0.9286; 0.1330 0.6471 0.1205; 0.1133 0.6408 0.3773; 0.1611 0.6254 0.6200; 0.1039 0.6318 0.8700; 0.0727 0.9017 0.1896; 0.1807 0.9022 0.4290; 0.0668 0.8994 0.6684; 0.1592 0.8848 0.9118; 0.4003 0.1558 0.1210; 0.3703 0.1159 0.3746; 0.4281 0.1398 0.6198; 0.3568 0.1117 0.8719; 0.4089 0.3648 0.3926; 0.3156 0.3473 0.6734; 0.4059 0.3606 0.9254; 0.3948 0.6199 0.1240; 0.3717 0.6259 0.3801; 0.4098 0.6223 0.6240; 0.3566 0.6162 0.8753; 0.3210 0.8551 0.1677; 0.4271 0.8580 0.4192; 0.3212 0.8485 0.6679; 0.4100 0.8600 0.9180; 0.6441 0.1395 0.1307; 0.6225 0.1394 0.3823; 0.6774 0.1139 0.6241; 0.6033 0.1389 0.8783; 0.5517 0.4061 0.1690; 0.6642 0.3920 0.4161; 0.5636 0.4009 0.6649; 0.6541 0.3938 0.9163; 0.6425 0.6343 0.1242; 0.6125 0.6407 0.3732; 0.6584 0.6241 0.6179; 0.6075 0.6387 0.8751; 0.5656 0.9096 0.1719; 0.6773 0.8976 0.4144; 0.5699 0.8988 0.6720; 0.6568 0.8958 0.9260; 0.8854 0.1271 0.1354; 0.8655 0.1063 0.3828; 0.9259 0.1349 0.6204; 0.8481 0.1201 0.8717; 0.8095 0.3558 0.1664; 0.9169 0.3550 0.4181; 0.8149 0.3502 0.6692; 0.9084 0.3553 0.9231; 0.8909 0.6182 0.1229; 0.8631 0.6096 0.3729; 0.9092 0.6225 0.6214; 0.8531 0.6085 0.8747; 0.8203 0.8496 0.1674; 0.9300 0.8478 0.4222; 0.8172 0.8504 0.6665; 0.8971 0.8480 0.9094"}}, "notes_on_the_results": {"doubts": ["In PBEsol the band by the tetragonal structure falls into another phase, and has its top between two forms of that, so its top (39.1 meV per formula unit) isn't counted as this route's barrier.", "In r²SCAN, the reversed state of the route with the layers changing roles relaxed to a structure nearer to the monoclinic phase. It ended 0.10 Å rms from the pure monoclinic phase, with 0 atoms over 0.7 Å from its sites, and 11% of the way to the tetragonal phase.", "In r²SCAN+rVV10 the band with the layers changing roles passes through a structure 46 meV per formula unit below both polar states. The barrier that is given counts from the start, and the climb out of that structure is larger.", "On the route with the layers changing roles none of HSE06's inner points lies above the end, so it's given no barrier.", "The free path reaches the same state as the route with the layers changing roles over a lower top whose rows are also in step, so that band's barrier may be only an upper bound. The rest of the free path needn't be uniform, though.", "In PBEsol the band with the layers changing roles settled on another way than in r²SCAN+rVV10, so its top (13.4 meV per formula unit) isn't counted as this route's barrier.", "In PET-MAD the free path passes through a structure 59 meV per formula unit below both polar states. The barrier that is given counts from the start, and the climb out of that structure is larger.", "The structure found as the free path's top lies no higher than an end of its path in HSE06 (6.1 meV per formula unit), so it's no top there, and isn't given as a barrier."]}, "run_times": ["tighter r²SCAN+rVV10 relaxations of the phases in our DFT code, 6 runs (95 atoms): 62 to 102 s each on 8 vCPUs (AMD EPYC, Intel Xeon).", "one route's r²SCAN+rVV10 relaxations and elastic bands in our DFT code, with starts and steps from PET-MAD, 3 runs (95 atoms): 981 to 3,899 s each on 8 vCPUs (AMD EPYC, Intel Xeon).", "a search for paths with PET-MAD, and its r²SCAN+rVV10 saddles in our DFT code, 2 runs (95 atoms): 1,123 to 2,125 s each on 16 vCPUs (AMD EPYC, Intel Xeon).", "r²SCAN+rVV10 single points in our DFT code, with a search for lower electronic states and Bader charges (95 atoms): 1,472 s on 8 vCPUs (AMD EPYC).", "the phases, bands and saddle relaxed again in r²SCAN, in our DFT code, with steps from PET-MAD (95 atoms): 2,601 s on 8 vCPUs (AMD EPYC).", "tighter r²SCAN relaxations of the phases in our DFT code (95 atoms): 429 s on 8 vCPUs (Intel Xeon).", "r²SCAN single points in our DFT code, with a search for lower electronic states (95 atoms): 654 s on 8 vCPUs (AMD EPYC).", "the phases, bands and saddle relaxed again in PBEsol, in our DFT code, with steps from PET-MAD (95 atoms): 8,921 s on 8 vCPUs (Intel Xeon).", "tighter PBEsol relaxations of the phases in our DFT code (95 atoms): 173 s on 8 vCPUs (AMD EPYC).", "PBEsol single points in our DFT code, with a search for lower electronic states (95 atoms): 572 s on 8 vCPUs (AMD EPYC 9755).", "the phases, bands and saddle relaxed again in LDA, in our DFT code, with steps from PET-MAD (95 atoms): 3,985 s on 8 vCPUs (AMD EPYC).", "tighter LDA relaxations of the phases in our DFT code (95 atoms): 141 s on 8 vCPUs (AMD EPYC).", "LDA single points in our DFT code, with a search for lower electronic states (95 atoms): 693 s on 8 vCPUs (Intel Xeon).", "HSE06 single points in our DFT code, with a search for lower electronic states (95 atoms): 6,327 s on 16 vCPUs (Intel Xeon).", "r²SCAN+rVV10 single points in our DFT code, with a search for lower electronic states and Berry phases (95 atoms): 3,564 s on 8 vCPUs (Intel Xeon).", "r²SCAN single points in our DFT code, with a search for lower electronic states and Berry phases (95 atoms): 4,003 s on 8 vCPUs (Intel Xeon).", "PBEsol single points in our DFT code, with a search for lower electronic states and Berry phases (95 atoms): 3,910 s on 8 vCPUs (AMD EPYC 9755).", "LDA single points in our DFT code, with a search for lower electronic states and Berry phases (95 atoms): 2,610 s on 8 vCPUs (AMD EPYC).", "HSE06 single points in our DFT code, with a search for lower electronic states, 2 runs (95 atoms): 19 to 122 s each on one H100."]}